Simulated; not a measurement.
{"formula": "VB2", "space_group": "P6/mmm", "property": "plasma frequency and Fermi velocity", "method": {"name": "r²SCAN", "program": "The DFT code and BoltzTraP2 26.3.1", "known_error": "In our tests on 28 metals, its plasma frequencies missed the measured ones by 13% in the median and were mostly too high, most of all in the magnets Fe and FeSn, at 1.7 and 2.6 times the measured."}, "notes": ["BoltzTraP2 interpolated the bands from 624 irreducible k-points. The sums over the Fermi surface are at 300 K, without spin–orbit coupling. The plasma frequency is Drude's, unscreened. All electrons are taken to have one mean free path λ, which isn't calculated. Correlations that make electrons heavier are left out."], "structure": {"cell": {"a": 2.986, "c": 3.013}, "sites": [["V", "1a", 0, 0, 0], ["B", "2d", "1/3", "2/3", 0.5]], "relaxed_in": "r²SCAN", "starting_structure": "a measured one from the Crystallography Open Database"}, "values": {"plasma_frequency_eV": 6.17, "rms_fermi_velocity_1e5_m_per_s": 5.3, "resistivity_times_mean_free_path_1e-16_ohm_m2": 7.28, "lowest_plasma_frequency_eV": 5.81, "highest_plasma_frequency_eV": 6.83, "resistivity_times_mean_free_path_along_best_axis_1e-16_ohm_m2": 6.18, "resistivity_times_mean_free_path_along_worst_axis_1e-16_ohm_m2": 7.98}, "ground_state": {"method": "r²SCAN", "program": "dft", "energy_above_hull_meV_per_atom": 0, "magnetic_order": "none"}, "notes_on_the_results": {"notes": ["The plasma frequency is 5.81 eV in the ab plane and 6.83 along c, with a root mean square of 6.17.", "The resistivity times λ is 7.98 × 10⁻¹⁶ Ω m² in the ab plane and 6.18 along c, with a harmonic mean of 7.28."]}, "run_times": {"this_property": ["r²SCAN single point with band energies, 3 runs (3 atoms, 13×13×13 k-mesh): from 3 s (bands at 240 k-points) to 5 s (bands at 320 k-points) on 4 vCPUs, summing to 11 s.", "BoltzTraP2, band interpolation and Boltzmann transport, 2 runs (3 atoms, 3 bands): 6 s (240 irreducible k-points) and 8 s (624 irreducible k-points) on 4 vCPUs (Intel Xeon).", "Together these used 1.7 vCPU-minutes."]}}